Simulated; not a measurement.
{"formula": "TiMnGe", "space_group": "P-62m", "property": "orbital make-up of the electronic states", "method": {"name": "r²SCAN, with Löwdin's projections of the states", "program": "our DFT code", "known_error": "In our tests on 61 crystals, our DFT code and VASP agreed within 0.05 eV on a centre and 1 point on a share nine times in ten, but another choice of orbitals often changes a share by 10 to 60% of itself, and typically moves a centre by 0.1 eV, or by 0.3 for an early metal's d and 0.7 for a metal's p."}, "notes": ["Our DFT code projects the states on free atoms' orbitals, made orthogonal by Löwdin's method, and our own script averages over energy, so counts and shares are approximate.", "A shell's centre is the mean energy of the middle 80% of its filled states, over all its element's atoms, and its marks are the means around their 10% and 90% points. Its count includes its share of the bonds, so a formally empty shell has one too.", "Energies are from the Fermi level, and states are counted down to −12 eV, or −17 for Ti 3d, Ge 4s and Ge 4p. A shell may have gaps between its marks, so its centre is a mean and needn't be a level. Weight in a distant band can pull a mark far out, and the centre too.", "Densities of states are of both spins, and are converged to about 5%, except beside narrow peaks and in dips. Those at the Fermi level are averaged over about 0.1 eV, so beside a steep edge they take in its tail.", "The rest of the states lies in shells that aren't named, such as most elements' outer s, or in no orbital, as between the atoms. Most metals' empty p shells aren't projected on, so their neighbours' counts and shares take in part of that weight.", "The remaining notes are on the crystal's structure and ground state.", "r²SCAN can give a metal moments that are too large, or that the real one lacks, and can choose the wrong order.", "r²SCAN's large moments on Mn made several metals' volumes over 5% too large in our tests."], "caution": "The crystal's structure or ground state is in some doubt; see the notes after the results.", "structure": {"cell": {"a": 6.623, "c": 3.615}, "sites": [["Ti", "3f", 0.4134, 0, 0], ["Mn", "3g", 0.7464, 0, 0.5], ["Ge", "1a", 0, 0, 0], ["Ge", "2d", "1/3", "2/3", 0.5]], "relaxed_in": "r²SCAN", "starting_structure": "a calculated one from the Materials Project"}, "values": {"filled_shells": {"Ti 3d": {"electrons_per_atom": 3.0, "centre_eV": -1.69, "lower_mark_eV": -4.8, "upper_mark_eV": -0.4}, "Mn 3d": {"electrons_per_atom": 5.7, "centre_eV": -2.74, "lower_mark_eV": -4.4, "upper_mark_eV": -0.9}, "Ge 4s": {"electrons_per_atom": 1.4, "centre_eV": -9.45, "lower_mark_eV": -10.5, "upper_mark_eV": -6.1}, "Ge 4p": {"electrons_per_atom": 3.4, "centre_eV": -3.38, "lower_mark_eV": -5.4, "upper_mark_eV": -1.2}}, "states_at_the_fermi_level_per_eV_per_atom": 0.36, "mean_states_per_eV_per_atom_in_ranges_from_the_fermi_level": {"−1.5 to 0 eV": 0.78, "−0.3 to 0 eV": 0.44, "0 to 0.3 eV": 0.35, "0 to 1.5 eV": 0.75}, "shares_at_the_fermi_level_percent": {"Ti 3d": 47, "Mn 3d": 30, "Ge 4p": 17, "Ge 4s": 1, "the rest": 5}, "states_at_the_fermi_level_per_eV_per_atom_of_its_element": {"Ti 3d": 0.5, "Mn 3d": 0.33, "Ge 4s": 0.007, "Ge 4p": 0.18}}, "ground_state": {"method": "r²SCAN", "program": "our DFT code", "energy_above_hull_meV_per_atom": 0, "magnetic_order": "ferrimagnetic"}, "notes_on_the_results": {"notes": ["Within 1.5 eV of the Fermi level the density of states, per eV and atom and averaged over about 0.1 eV, is highest (1.39) at +0.85 eV. Within 1.5 eV of the Fermi level it is lowest (0.28) at +0.35 eV.", "The remaining notes are on the crystal's structure and ground state.", "The crystal's relaxation moved far from the starting structure.", "The crystal's relaxation began in space group Ima2 with 18 atoms in the primitive cell, and ended within 0.03 Å of the higher symmetry of space group P-62m.", "Learned potentials relaxed some other structures of this formula and put them higher, and DFT didn't calculate them, so one may still be lower."]}, "run_times": {"this_property": ["Our DFT code, r²SCAN single point with density of states (18 atoms, 6×6×6 k-mesh, 12×12×12 k-mesh for the density of states, spin-polarised): 4.5 min on 16 vCPUs (AMD EPYC)."]}}